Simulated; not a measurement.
{"formula": "LaTiO3", "space_group": "Pnma", "property": "magnetic ground state among collinear orders", "method": {"name": "r²SCAN+U (U = 1.4 eV on Ti)", "program": "dft", "known_error": "On oxides and halides with a U in our tests, it told rightly whether a magnet has a net moment or is an antiferromagnet in 158 of 184, missed measured ordered moments by 0.3 μB on average, and gave an order to 10 of 11 that really have none."}, "notes": ["The moments are spins alone, and a site's is that within a sphere whose radius is about 0.4 of its atom's shortest bond.", "A U can give moments to a compound with one d electron that really has none, as it does the metal SrVO₃, and VO₂, whose ions really pair."], "caution": "Some of these results are doubtful; see the notes after them.", "values": {"magnetic_order": "antiferromagnetic", "kind_of_order_is_decided_in_this_method": true, "net_moment_μB_per_formula_unit": 0.0, "site_moments_μB": {"Ti": [0.65, -0.65]}, "list_of_orders": [{"order": "the ground state's order (spins opposed in all of the Ti–Ti pairs at 3.95 Å, none at 4.00 Å and 4/5 at 5.62 Å)", "energy_meV_per_magnetic_atom": -4.0}, {"order": "spins opposed in half of the Ti–Ti pairs at 3.95 Å, none at 4.00 Å and 2/5 at 5.62 Å", "energy_meV_per_magnetic_atom": -1.8}, {"order": "spins opposed in all of the Ti–Ti pairs at 3.95 Å, half at 4.00 Å and 3/5 at 5.62 Å", "energy_meV_per_magnetic_atom": -1.7}, {"order": "spins opposed in all of the Ti–Ti pairs at 3.95 Å, half at 4.00 Å and 2/5 at 5.62 Å", "energy_meV_per_magnetic_atom": -0.7}, {"order": "parallel spins", "energy_meV_per_magnetic_atom": 0}, {"order": "spins opposed in all of the Ti–Ti pairs at 3.95 Å, all at 4.00 Å and none at 5.62 Å", "energy_meV_per_magnetic_atom": 1.0}]}, "measured": ["The measured magnetic order is antiferromagnetic, in a G-type pattern, slightly canted, by neutron diffraction, on a single crystal, at low temperature (Keimer et al., arXiv:cond-mat/0002014, 2000).", "The measured ordered moment of its Ti atoms is 0.57 μB, at a low temperature, by neutron diffraction, on a powder (Cwik et al., arXiv:cond-mat/0302087, 2003).", "A real order can be non-collinear, or repeat over a longer distance than any of the few arrangements that are calculated.", "An ordered moment that is measured by neutrons includes the orbital part, and in an antiferromagnet is lowered by zero-point fluctuations of the spins, while a calculated one is the spin within a sphere.", "Measured on LaTiO3 (phase not stated): saturation moment per atom 0.0014 μB (4.2 K, weak ferromagnet).", "Measured on LaTiO3 (phase not stated): saturation moment per atom 0.0014 μB (polycrystal, 4.2 K, weak ferromagnet, approximate value)."], "structure": {"cell": {"a": 5.639, "b": 7.962, "c": 5.62}, "sites": [["La", "4c", 0.052, 0.25, 0.492], ["Ti", "4a", 0, 0, 0], ["O", "4c", 0.4903, 0.25, 0.5851], ["O", "8d", 0.2001, 0.5425, 0.7094]], "relaxed_in": "r²SCAN+U (U = 1.4 eV on Ti)", "starting_structure": "a measured one from the Crystallography Open Database"}, "ground_state": {"method": "r²SCAN+U", "program": "dft", "energy_above_hull_meV_per_atom": 0}, "notes_on_the_results": {"notes": ["By their coarse meshes of k-points, the list's energies can be several meV off.", "The lowest calculated mixture of competing phases rests on the fitted energy of Ti, with which that metal's compounds are usually off by 0.1 eV for each of its atoms, and seldom by over 0.3. Alloys and other metal-rich compounds of Ti are left out in r²SCAN+U, and one of them might lower the mixture.", "Spins are opposed in 1/3 of the Ti–Ti pairs at 3.98 Å and in 2/3 at 5.63 Å. The spins form alternating (010) layers, 4.0 Å apart. The pairs that O bridges at over 140° are Ti–O–Ti at 3.98 Å (152 to 153°), 1/3 opposed.", "This is the lowest state found from 18 collinear starts. The list's distances and energies, per Ti, are from rougher runs with fewer k-points, on the structure relaxed from parallel spins. With the two compared states relaxed and with the full k-points, this state lies 6.5 meV per Ti below parallel spins. The list leaves out further states, from +0.5 up.", "The electrons with a U may settle in several states, and this is the lowest that a search found in this cell."]}}